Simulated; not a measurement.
{"formula": "LaIrGe", "space_group": "I4_1md", "property": "shifts of the vibrations at Γ with pressure", "method": {"name": "harmonic modes at Γ, from force constants by perturbation theory in r²SCAN, in cells with 2% less and more volume, with the shape and atoms relaxed", "program": "The DFT code, with our own scripts for the modes and their slopes", "known_error": "In our only test on a metal, Sb, the slope was nearly twice the measured one, while in 14 insulators without moments, half of 62 measured slopes, all under 10 cm⁻¹ per GPa, were met within 0.4."}, "notes": ["A Grüneisen parameter is −d ln ν/d ln V, and a slope is that times the frequency over the bulk modulus, both at zero pressure and 0 K.", "Under 50 cm⁻¹ neither a Grüneisen parameter nor a slope counts as a value, since a small error in the forces can change them much.", "In our tests, two codes' Grüneisen parameters differed by up to 0.15 for lines above 170 cm⁻¹, and mostly by up to 0.4 for those from 90 to 150, and none under 90 was compared. For a line near 90 cm⁻¹ that pressure softens fast, they were −5.9 and −4.4.", "In our tests on 20 non-magnetic metals in r²SCAN, 1.5 times the k-points along each axis changed the highest line's Grüneisen parameter by 3% or less in 18, and by 10 and 14% in the other two.", "The k-points can move a metal's low modes far: in our tests a denser mesh raised one by half in one metal, and made a large imaginary one real in another.", "The values leave out spin–orbit coupling.", "The remaining notes are on the crystal's structure and ground state.", "A real form can lie above another if it is made at high pressure or temperature. DFT can also misrank two forms, as r²SCAN puts rutile above anatase, and hcp Co above bcc."], "caution": "Some of these results are doubtful; see the notes after them.", "structure": {"cell": {"a": 4.373, "c": 14.241}, "sites": [["La", "4a", 0, 0, 0], ["Ir", "4a", 0, 0, 0.406], ["Ge", "4a", 0, 0, 0.5784]], "relaxed_in": "r²SCAN", "starting_structure": "a calculated one from the Materials Project"}, "values": {"highest_mode_slope_cm-1_per_GPa": 4.2, "highest_mode_gruneisen_parameter": 1.91, "least_gruneisen_parameter_of_modes_from_50_cm-1": 0.5, "modes": [{"frequency_cm-1": 33, "symmetry": "E", "allowed_in": "Raman and infrared", "gruneisen_parameter": null, "slope_cm-1_per_GPa": null, "kinetic_energy_and_motion": "La 46%, Ir 41%"}, {"frequency_cm-1": 62, "symmetry": "E", "allowed_in": "Raman and infrared", "gruneisen_parameter": 0.5, "slope_cm-1_per_GPa": 0.3, "kinetic_energy_and_motion": "Ir 67%, La 27%"}, {"frequency_cm-1": 94, "symmetry": "A1", "allowed_in": "Raman and infrared", "gruneisen_parameter": 1.5, "slope_cm-1_per_GPa": 1.3, "kinetic_energy_and_motion": "La 64%, Ir 34%"}, {"frequency_cm-1": 99, "symmetry": "B1", "allowed_in": "Raman", "gruneisen_parameter": 0.7, "slope_cm-1_per_GPa": 0.6, "kinetic_energy_and_motion": "La 54%, Ir 39%"}, {"frequency_cm-1": 104, "symmetry": "E", "allowed_in": "Raman and infrared", "gruneisen_parameter": 1.6, "slope_cm-1_per_GPa": 1.5, "kinetic_energy_and_motion": "La 73%, Ir 25%"}, {"frequency_cm-1": 140, "symmetry": "B1", "allowed_in": "Raman", "gruneisen_parameter": 1.2, "slope_cm-1_per_GPa": 1.6, "kinetic_energy_and_motion": "Ir 57%, La 43%"}, {"frequency_cm-1": 150, "symmetry": "E", "allowed_in": "Raman and infrared", "gruneisen_parameter": 1.0, "slope_cm-1_per_GPa": 1.4, "kinetic_energy_and_motion": "Ge 82%, La 18%"}, {"frequency_cm-1": 212, "symmetry": "B1", "allowed_in": "Raman", "gruneisen_parameter": 2.01, "slope_cm-1_per_GPa": 3.8, "kinetic_energy_and_motion": "Ge 93%; stretches Ir–Ge"}, {"frequency_cm-1": 219, "symmetry": "A1", "allowed_in": "Raman and infrared", "gruneisen_parameter": 2.4, "slope_cm-1_per_GPa": 4.7, "kinetic_energy_and_motion": "Ge 79%, Ir 19%; stretches Ir–Ge"}, {"frequency_cm-1": 245, "symmetry": "E", "allowed_in": "Raman and infrared", "gruneisen_parameter": 1.91, "slope_cm-1_per_GPa": 4.2, "kinetic_energy_and_motion": "Ge 78%, Ir 20%; stretches Ir–Ge"}], "bulk_modulus_GPa": 112, "percent_change_of_axes_for_1_percent_of_volume": {"a": 0.45, "c": 0.11}}, "ground_state": {"method": "r²SCAN", "program": "dft", "energy_above_hull_meV_per_atom": 6, "magnetic_order": "none"}, "notes_on_the_results": {"notes": ["If it's really a metal, free electrons largely hide the infrared lines.", "A separate calculation of its harmonic spectrum, by frozen waves, found no imaginary mode at its own wavevectors.", "The remaining notes are on the crystal's structure and ground state.", "The crystal lies 6 meV per atom above another structure of this formula, one built by analogy with a form of LaIrSi, in space group P2_13."]}, "run_times": {"this_property": ["r²SCAN relaxation in a fixed cell, 7 runs (6 atoms, 800 k-points): from 11 s (1 step) to 18 s (2 steps) on 16 vCPUs (AMD EPYC), summing to 1.7 min.", "r²SCAN DFPT Γ-point phonons with their ground state, 3 runs (6 atoms, 800 k-points): 6.4 to 7.2 min each on 16 vCPUs (AMD EPYC), summing to 21 min.", "Together these used 6.0 vCPU-hours."]}}